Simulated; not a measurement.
{"formula": "Y2Sc3Cu2", "space_group": "C2/m", "property": "relaxed structure and formation energy", "method": {"name": "r²SCAN", "program": "dft", "known_error": "On alloys and other crystals with few anions or none in our tests, it missed measured formation enthalpies by 0.05 eV per atom and volumes by 1.5% on average. Its competing phases and elements may have used any of our builds. Put on one zero, their energies agreed within 0.13 meV per atom in nine of ten, but about one magnetic run in fifty ended in another state."}, "notes": ["A learned potential took the relaxation's first steps, and DFT finished it. No distortion of lower symmetry was looked for, except any that an order of spins or orbitals brings, so the crystal may be unstable against one.", "The hull is built from a list of measured and predicted phases of these elements, in the same method. Most of those were relaxed by a learned potential and then loosely by DFT, which in a few left the potential's cell as it was.", "In our tests the cohesive energies of 22 transition metals missed by 0.4 eV per atom on average, and a compound carries its elements' errors in proportion.", "The states at the Fermi level are averaged over about 0.1 eV.", "A label such as Sc1 counts that element's sites, in the structure's order.", "The formation energy is relative to hcp Y (ferromagnetic in r²SCAN, unlike the real metal; the moments lower that metal by about 40 meV per Y atom), hcp Sc (ferromagnetic in r²SCAN, unlike the real metal; the moments lower that metal by about 40 meV per Sc atom) and fcc Cu.", "Our list of phases has no other structure of this formula, so none was compared.", "r²SCAN can give a metal moments that are too large, or that the real one lacks, and can choose the wrong order."], "caution": "Some of these results are doubtful; see the notes after them.", "structure": {"cell": {"a": 11.896, "b": 3.483, "c": 8.698, "beta": 116.96}, "sites": [["Y", "4i", 0.3479, 0, 0.1969], ["Sc", "2a", 0, 0, 0], ["Sc", "4i", 0.1162, 0, 0.4409], ["Cu", "4i", 0.3376, 0, 0.7672]], "relaxed_in": "r²SCAN", "before_relaxation": {"source": "a calculated one from the Alexandria database", "space_group": "C2/m", "cell": {"a": 11.943, "b": 3.459, "c": 8.692, "beta": 116.57}, "sites": [["Y", "4i", 0.3509, 0, 0.1939], ["Sc", "2a", 0, 0, 0], ["Sc", "4i", 0.1169, 0, 0.4443], ["Cu", "4i", 0.3352, 0, 0.768]]}}, "values": {"formation_energy_eV_per_atom": -0.114, "energy_above_hull_meV_per_atom": 53, "cohesive_energy_eV_per_atom": 4.13, "band_gap_eV": 0.0, "states_at_fermi_level_per_eV_per_atom": 0.69, "unenhanced_sommerfeld_coefficient_mJ_per_K2_per_mol_of_atoms": 1.62, "density_g_per_cm3": 4.55, "volume_Å3_per_atom": 22.95, "magnetic_order": "antiferromagnetic", "kind_of_order_is_decided_in_this_method": false, "net_moment_μB_per_formula_unit": 0.0, "dimensions_of_bonding": 3, "is_polar": false, "nearest_neighbours_Å": {"Sc–Cu": 2.71, "Y–Cu": 2.94}, "neighbours": {"Y": "4 Cu (2 at 2.94, 1 at 3.61 and 1 at 3.68 Å, the nearest two 73° apart), 7 Sc at 3.40 to 3.69 Å and 4 Y (2 at 3.48 and 2 at 3.60 Å)", "Sc1": "4 Cu at 2.71 Å, 4 Sc (2 at 3.44 and 2 at 3.48 Å) and 6 Y (4 at 3.47 and 2 at 3.69 Å)", "Sc2": "3 Cu (2 at 2.74 and 1 at 2.87 Å), 6 Sc (3 at 3.36, 1 at 3.44 and 2 at 3.48 Å) and 4 Y (2 at 3.40 and 2 at 3.45 Å)", "Cu": "5 Sc (2 at 2.71, 2 at 2.74 and 1 at 2.87 Å), 4 Y (2 at 2.94, 1 at 3.61 and 1 at 3.68 Å) and 2 Cu at 3.48 Å"}, "lowest_mixture_of_other_formulas": [{"formula": "Sc2Cu", "space_group": "Pnma", "share_of_atoms": 0.643, "formation_energy_eV_per_atom": -0.205, "structure_is_by_analogy": true}, {"formula": "Y", "share_of_atoms": 0.214}, {"formula": "YCu", "space_group": "Pnma", "share_of_atoms": 0.143, "formation_energy_eV_per_atom": -0.242, "structure_is_from": "the Materials Project"}], "energy_above_that_mixture_meV_per_atom": 53}, "notes_on_the_results": {"notes": ["The magnetic order is undecided, since the lowest states are too close to rank with confidence."]}, "run_times": {"relaxation_and_ground_state": ["The learned potential PET-MAD, first guess at the structure, which DFT may not use (7 atoms): 13 s on 4 vCPUs (Intel Xeon).", "r²SCAN single point, 2 runs (7 atoms): 17 s (54 k-points, spin-polarised) and 19 s (288 k-points, light settings) on 4 vCPUs (AMD EPYC).", "r²SCAN single point, 35 runs (spin-polarised): from 7 s (7 atoms, 288 k-points, light settings) to 42 s (14 atoms, 144 k-points, light settings) on 16 vCPUs (AMD EPYC), summing to 15 min.", "r²SCAN relaxation, 2 runs (spin-polarised, 6 steps): 30 s (7 atoms, 288 k-points) and 40 s (14 atoms, 140 k-points) on 16 vCPUs (AMD EPYC).", "r²SCAN single point with band energies (14 atoms, 288 k-points, bands at 206 k-points, spin-polarised): 46 s on 16 vCPUs (AMD EPYC).", "Together these used 4.6 vCPU-hours."]}}